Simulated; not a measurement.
{"material": "Ag(001) on Zr-ended Zr₂SnC(0001) (211 MAX structure)", "family": "metal films on conducting carbides and nitrides", "design": {"metal": "Ag(001)", "substrate": "Zr2SnC(0001):Zr"}, "interface": "Ag(001) on Zr-ended Zr₂SnC(0001) (211 MAX structure)", "metal_structure": "fcc", "model": "A clean film on a clean face, at 0 K. It is strained to a common cell with at least six of its atoms to a layer, and never to a smaller one or a multiple of that, even where the two lattices match, so it usually meets the face at many different sites. The work of adhesion is the work to part them, or twice the metal's surface energy if that is less. The contact angle follows from it by the Young–Dupré equation.", "method": "r²SCAN+rVV10 with PAW at 450 eV, in the DFT code. The learned potential PET-MAD searched for the face's reconstruction and the film's placing, and DFT relaxed the lowest that it found, with the ceramic's lower half held and the film's outer layers rigid. There is no dipole correction. Each material's crystal and surface energy, and an insulator's band edges, were calculated once beforehand, and aren't among this design's timed runs.", "check_against_measurements": {"summary": "The work of adhesion was compared with published wetting, mostly read at second hand (Samsonov 1980, Xiao 1996, Nicholas 1998, Frage 2002, and others). Nearly all is of liquid drops, whose works were divided by 0.78, the median ratio of the liquids' measured tensions to the calculated surface energies. Only six pairs on these crystals were scored, too few for a verdict. Changes between Ag, Cu, Co and Ni on TiN were 0.89 J/m² off, against 1.68 for predicting none. The one change of substrate was 2.7 J/m² off, against a single doubtful angle for Co on ZrN, so the least change is supported only for a change of metal. On TiN and TiC, Ag, Cu, Co and Sn came out 0.5 to 1.2 J/m² too high. Pairs that reacted in the laboratory or were disputed were left out, though some are allowed here, such as Co on TiC. The angle was not scored, and the height is unchecked. Those six are all on the rock salt structure. Two that were found later, Cu on Mo₂C and Ag on Ti₂SnC, were missed by 0.1 and 0.2 J/m². The second was calculated to wet fully, so its value is just twice silver's surface energy. The other structures are unchecked, as are films of Sb, Bi and compounds.", "properties": {"work of adhesion": {"bar": "missed, with an error in a change of 1.30 J/m² where at most 0.45 was allowed, on 4 independent changes where 8 were needed", "least_change_taken_as_resolved": "1.5 J/m²"}}}, "warnings": ["This face's ending names its highest atoms, or an ionic crystal's highest cation, which needn't make up its whole outer plane."], "work_of_adhesion_J_per_m2": 2.59, "work_to_part_J_per_m2": 3.26, "work_to_part_before_sides_relax_J_per_m2": 3.29, "work_to_part_by_PET_MAD_J_per_m2": 2.83, "given_back_as_sides_relax_J_per_m2": {"film": 0.02, "ceramic": 0.01}, "contact_angle_degrees": 0, "metal_surface_energy_J_per_m2": 1.29, "ceramic_surface_energy_mean_of_both_faces_J_per_m2": 2.14, "first_layer_above_highest_ceramic_atom_angstrom": 2.41, "first_layer_to_nearest_ceramic_atom": {"Ag–Sn": {"least_angstrom": 7.48, "mean_angstrom": 7.5, "film_atoms": 6, "film_atoms_near_the_least": 6, "near_means_within_angstrom": 0.35}, "Ag–Zr": {"least_angstrom": 2.86, "mean_angstrom": 2.9, "film_atoms": 6, "film_atoms_near_the_least": 6, "near_means_within_angstrom": 0.35}, "Ag–C": {"least_angstrom": 3.71, "mean_angstrom": 3.83, "film_atoms": 6, "film_atoms_near_the_least": 6, "near_means_within_angstrom": 0.35}}, "in_the_top_angstrom_of_a_cell_of_the_bare_face": "1 Zr", "area_angstrom2": 49.0, "film_principal_strains": [0.0114, -0.0268], "angle_as_laid_between_film_shortest_in_plane_bond_and_face_shortest_repeat_degrees": 0.0, "k_mesh": [5, 3, 1], "crystals": ["Zr₂SnC is indexed in P63/mmc, with a = 3.366 Å, c = 14.620 Å, as DFT relaxed it. It started from the Materials Project's entry mp-4613, which PET-MAD relaxed first."], "structure_relaxed_by_PET_MAD": {"cell_angstrom": [[-5.048, 2.915, 0.0], [-1.683, -8.744, 0.0], [0.0, 0.0, 32.101]], "elements": ["Sn", "Sn", "Sn", "Sn", "Sn", "Zr", "Zr", "Zr", "Zr", "Zr", "C", "C", "C", "C", "C", "Zr", "Zr", "Zr", "Zr", "Zr", "Sn", "Sn", "Sn", "Sn", "Sn", "Zr", "Zr", "Zr", "Zr", "Zr", "C", "C", "C", "C", "C", "Zr", "Zr", "Zr", "Zr", "Zr", "Ag", "Ag", "Ag", "Ag", "Ag", "Ag", "Ag", "Ag", "Ag", "Ag", "Ag", "Ag", "Ag", "Ag", "Ag", "Ag", "Ag", "Ag", "Ag", "Ag", "Ag", "Ag", "Ag", "Ag"], "positions_angstrom": [[-1.683, -6.799, 5.5], [-5.049, -0.97, 5.5], [-3.366, -3.885, 5.5], [-5.049, -6.799, 5.5], [-1.683, -0.97, 5.5], [-5.048, -4.858, 8.073], [-3.365, -1.944, 8.073], [-1.683, -4.858, 8.073], [-1.683, 0.971, 8.073], [-5.048, 0.971, 8.073], [-3.366, -5.829, 9.316], [-1.683, -2.914, 9.316], [-5.048, -2.914, 9.316], [-0.0, 0.0, 9.316], [-3.366, 0.0, 9.316], [-1.683, -6.801, 10.563], [-5.048, -0.972, 10.563], [-3.366, -3.886, 10.563], [-3.366, 1.943, 10.563], [-1.683, -0.972, 10.563], [-5.04, -4.868, 12.986], [-3.359, -1.948, 12.987], [-1.67, -4.862, 12.987], [-1.673, 0.967, 12.987], [-5.038, 0.961, 12.987], [-1.671, -6.792, 15.421], [-5.041, -0.966, 15.427], [-3.359, -3.886, 15.421], [-3.361, 1.941, 15.423], [-1.674, -0.968, 15.422], [-3.35, -5.818, 16.643], [-1.68, -2.909, 16.642], [-5.039, -2.923, 16.654], [0.001, -0.007, 16.642], [-3.349, 0.001, 16.659], [-5.065, -4.886, 17.899], [-3.371, -1.941, 17.893], [-1.666, -4.83, 17.922], [-1.664, 1.009, 17.894], [-5.054, 0.963, 17.93], [-8.507, -2.076, 20.345], [-9.958, -4.494, 20.337], [-11.39, -6.919, 20.338], [-11.075, -0.636, 20.335], [-7.4, -6.009, 20.356], [-8.772, -8.421, 20.373], [-6.574, -1.614, 22.482], [-7.984, -4.04, 22.448], [-9.387, -6.46, 22.443], [-9.098, -0.136, 22.441], [-10.494, -2.562, 22.455], [-11.895, -5.0, 22.491], [-8.537, -2.089, 24.563], [-9.939, -4.518, 24.563], [-11.342, -6.946, 24.563], [-11.061, -0.631, 24.563], [-7.415, -5.975, 24.563], [-8.817, -8.404, 24.563], [-6.574, -1.603, 26.601], [-7.976, -4.032, 26.601], [-9.378, -6.461, 26.601], [-9.098, -0.146, 26.601], [-10.5, -2.574, 26.601], [-11.902, -5.003, 26.601]]}, "structure_relaxed_by_DFT": {"cell_angstrom": [[-5.048, 2.915, 0.0], [-1.683, -8.744, 0.0], [0.0, 0.0, 32.101]], "elements": ["Sn", "Sn", "Sn", "Sn", "Sn", "Zr", "Zr", "Zr", "Zr", "Zr", "C", "C", "C", "C", "C", "Zr", "Zr", "Zr", "Zr", "Zr", "Sn", "Sn", "Sn", "Sn", "Sn", "Zr", "Zr", "Zr", "Zr", "Zr", "C", "C", "C", "C", "C", "Zr", "Zr", "Zr", "Zr", "Zr", "Ag", "Ag", "Ag", "Ag", "Ag", "Ag", "Ag", "Ag", "Ag", "Ag", "Ag", "Ag", "Ag", "Ag", "Ag", "Ag", "Ag", "Ag", "Ag", "Ag", "Ag", "Ag", "Ag", "Ag"], "positions_angstrom": [[-1.683, -6.799, 5.5], [-5.049, -0.97, 5.5], [-3.366, -3.885, 5.5], [-5.049, -6.799, 5.5], [-1.683, -0.97, 5.5], [-5.048, -4.858, 8.073], [-3.365, -1.944, 8.073], [-1.683, -4.858, 8.073], [-1.683, 0.971, 8.073], [-5.048, 0.971, 8.073], [-3.366, -5.829, 9.316], [-1.683, -2.914, 9.316], [-5.048, -2.914, 9.316], [-0.0, 0.0, 9.316], [-3.366, 0.0, 9.316], [-1.683, -6.801, 10.563], [-5.048, -0.972, 10.563], [-3.366, -3.886, 10.563], [-3.366, 1.943, 10.563], [-1.683, -0.972, 10.563], [-5.049, -4.861, 12.978], [-3.363, -1.946, 12.976], [-1.682, -4.858, 12.977], [-1.68, 0.972, 12.977], [-5.047, 0.97, 12.977], [-1.674, -6.797, 15.41], [-5.039, -0.973, 15.406], [-3.363, -3.894, 15.41], [-3.362, 1.935, 15.409], [-1.676, -0.971, 15.41], [-3.356, -5.824, 16.653], [-1.679, -2.916, 16.639], [-5.045, -2.928, 16.659], [-0.001, -0.011, 16.647], [-3.354, -0.003, 16.663], [-5.071, -4.892, 17.894], [-3.376, -1.95, 17.87], [-1.664, -4.833, 17.905], [-1.669, 1.001, 17.885], [-5.052, 0.955, 17.907], [-8.513, -2.074, 20.325], [-9.962, -4.474, 20.31], [-11.389, -6.919, 20.295], [-11.092, -0.639, 20.317], [-7.398, -6.006, 20.324], [-8.773, -8.424, 20.316], [-6.571, -1.602, 22.431], [-7.98, -4.028, 22.407], [-9.385, -6.456, 22.368], [-9.102, -0.14, 22.378], [-10.503, -2.571, 22.42], [-11.901, -5.005, 22.435], [-8.538, -2.087, 24.471], [-9.94, -4.516, 24.471], [-11.342, -6.944, 24.471], [-11.062, -0.629, 24.471], [-7.416, -5.973, 24.471], [-8.818, -8.402, 24.471], [-6.575, -1.601, 26.508], [-7.977, -4.03, 26.508], [-9.379, -6.459, 26.508], [-9.099, -0.144, 26.508], [-10.501, -2.572, 26.508], [-11.903, -5.001, 26.508]]}, "work_of_adhesion_is_capped": "The calculated work to part is larger than the metal's own work of cohesion, so the work of adhesion is the latter. The work to part is the interface's, and a margin of under about 0.1 J/m² doesn't settle which would break first.", "run_times": ["search of a film's placings with PET-MAD (64 atoms): 37 s on 16 vCPUs (AMD EPYC).", "r²SCAN+rVV10 relaxation of a slab, 5 runs (24 to 64 atoms): 22 to 192 s each on 16 vCPUs (AMD EPYC, Intel Xeon)."]}